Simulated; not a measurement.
{"material": "amorphous SiO₂/largely crystalline HfO₂ with an oxide layer of 50% In and 50% Sn", "family": "dipole layers between amorphous silica and largely crystalline hafnia", "design": {"dopant": "Sn", "codopant": "In", "share": 50}, "added_cations_1e14_per_cm2": {"In": 3.63, "Sn": 3.63}, "method": "Learned potentials made this structure. NEP89 quenched the two films, and PET-MAD relaxed them, and then, with every mass set to 25 u, melted the middle of the stack at 5000 K, held it at 3200 K for 4.5 ps, cooled it to 1400 K in 9 ps and then to 100 K, and relaxed it. r²SCAN at 500 eV (PAW, Γ point, dipole correction) then relaxed it for up to 12 steps, towards 0.12 eV/Å. Atoms tagged 0 stayed where the potentials put them, and those tagged 2 moved as one body. The undoped stacks' and crystalline oxides' values were calculated beforehand in the DFT code, with the same PAW files. A threshold shift is the vacuum step of a blank, which is the same stack with a layer of HfO₂, less this stack's.", "check_against_measurements": "This method missed its check: for six elements, differences between mean shifts were 0.32 V off, where 0.25 was allowed and predicting no change gives 0.44. That supports a large change's direction, and not its size. The other quantities are unchecked. No measured shift was compared for In. No measured shift was compared for Sn.", "limits": "There is no silicon channel, gate metal or fixed charge, and the layer was put at the interface by hand. The potentials have no explicit long-range electrostatics. PET-MAD's energies favour large dipoles more than r²SCAN's do, so it probably exaggerates differences between layers. The slab's free faces can set its gap. The melt's height is fixed by an assumed volume for each oxide, which the added thickness mostly repeats.", "note": "This is one small glass. Its step scatters from glass to glass by 0.6 to 1.2 V, depending on the layer, so only the mean of many is a prediction. A state's shares are as the DFT code divides it among the atoms, and another division would give other shares.", "zero_of_the_shifts": "The blank only adds HfO₂ to HfO₂, which should shift nothing, yet its vacuum step lies 0.26 ± 0.05 V from that of the stack with no layer, for an unknown cause. So the zero of these shifts is unsure by about that much, and those from the blank were mostly more negative than the measured ones. This layer's mean shift is negative from the blank and positive from the stack with no layer, so the calculation doesn't show which way it moves a threshold.", "threshold_shift_of_all_cells_V": {"mean": -0.106, "standard_error": 0.069, "cells": 125, "mean_from_the_stack_with_no_layer": 0.149}, "r2SCAN": {"vacuum_step_hafnia_less_silica_eV": -1.434, "slab_gap_eV": 3.248, "highest_filled_state_shares": {"O": 0.95, "Si": 0.0, "Hf": 0.01, "Sn": 0.01, "In": 0.03}, "lowest_empty_state_shares": {"O": 0.59, "Si": 0.02, "Hf": 0.07, "Sn": 0.13, "In": 0.19}, "threshold_shift_V": -0.067, "largest_force_left_eV_per_angstrom": 0.111, "dopants": {"In": {"effective_coordination_number": 4.82, "oxygen_bond_angstrom": 2.129, "share_of_its_oxygens_on_Si": 0.18, "share_of_its_oxygens_on_Hf": 0.76}, "Sn": {"effective_coordination_number": 5.32, "oxygen_bond_angstrom": 2.036, "share_of_its_oxygens_on_Si": 0.3, "share_of_its_oxygens_on_Hf": 0.6}}, "Si_O_Si_bridges": 44, "oxygens_on_one_Si": 8, "O_O_bonds": 0}, "structure_from_the_learned_potentials": {"cell_angstrom": [10.5, 10.5, 29.0], "elements": "O Si O O O O Si O O O Si O O O Si O O Si O Si O Si O O O Si O Si Si O Si Si O O O O Si O O O O O Si O O O O O Si Si Si Si O O O O O O O O Si O O Si Si Si O O Si O Si O O Hf O Hf Hf Hf Hf O Hf O Hf Hf O O Hf O Hf O Hf O Hf O O Hf O O O Hf O Hf O O O O O O O O O O Hf O O O O O O O O O O O Hf Hf Hf O Hf O O Hf O O O O Hf O Hf O Hf O O O O Sn O O In O In O Sn O O O In O Sn O Sn O In O O O", "tags": "0101000010011010010001010111010000100011110111101101010110111110100100111122112212211212121122221111122122211221212221111222122111121211122221211111111111111111111111", "positions_angstrom": [[2.121, 7.28, 5.139], [6.304, 9.288, 9.751], [10.264, 1.556, 7.874], [3.758, 0.351, 12.46], [2.691, 8.242, 7.629], [8.355, 8.876, 6.694], [4.831, 10.38, 6.023], [0.05, 10.174, 5.914], [6.129, 1.717, 11.685], [6.27, 8.581, 8.262], [0.687, 0.964, 6.651], [2.164, 9.429, 10.924], [1.252, 2.553, 9.958], [10.127, 7.461, 5.51], [1.099, 8.755, 11.939], [0.096, 8.623, 7.926], [5.405, 4.219, 6.289], [4.888, 5.42, 10.062], [1.073, 3.748, 7.479], [0.381, 2.865, 8.634], [3.674, 9.359, 5.445], [8.911, 3.82, 10.398], [3.021, 3.514, 5.616], [8.358, 9.33, 13.448], [0.8, 4.905, 5.155], [5.573, 3.204, 11.951], [4.571, 3.014, 13.231], [1.313, 9.79, 14.921], [0.868, 6.426, 5.723], [4.866, 3.889, 10.65], [1.425, 3.586, 5.904], [3.498, 0.993, 8.246], [4.831, 1.484, 5.549], [4.603, 10.494, 7.616], [6.726, 0.35, 9.512], [6.742, 6.724, 6.532], [9.913, 8.779, 6.464], [4.023, 2.496, 7.848], [3.453, 0.854, 9.829], [1.479, 4.808, 11.311], [8.519, 0.506, 11.441], [4.488, 5.732, 13.673], [6.857, 8.356, 6.776], [3.485, 6.14, 10.348], [1.731, 7.236, 12.228], [9.738, 3.922, 9.043], [8.366, 5.299, 10.678], [1.055, 6.288, 7.342], [1.992, 6.267, 10.911], [7.225, 5.67, 11.744], [1.317, 7.613, 8.232], [8.59, 9.41, 11.835], [0.813, 2.128, 5.501], [10.058, 8.799, 11.434], [2.126, 0.716, 7.393], [2.319, 0.522, 15.085], [1.699, 8.347, 15.593], [6.137, 9.443, 5.78], [7.785, 2.715, 10.081], [1.217, 7.094, 9.753], [3.596, 10.224, 10.989], [9.862, 3.329, 11.619], [1.618, 2.463, 12.617], [5.452, 5.758, 6.903], [7.33, 1.294, 10.672], [3.242, 7.932, 6.111], [4.287, 6.706, 6.296], [4.85, 9.258, 10.525], [4.372, 2.923, 6.305], [5.309, 5.519, 8.509], [0.98, 3.266, 11.42], [5.965, 6.262, 10.919], [2.485, 9.844, 18.206], [7.423, 6.554, 17.205], [2.534, 3.411, 21.84], [4.285, 4.825, 22.325], [4.182, 5.859, 18.246], [9.569, 4.096, 19.041], [4.284, 10.072, 22.339], [6.039, 5.937, 22.045], [5.944, 8.368, 19.743], [9.533, 3.408, 21.844], [0.784, 4.823, 22.325], [2.46, 8.43, 19.647], [6.275, 2.93, 15.581], [2.534, 0.685, 22.043], [9.45, 8.756, 19.742], [4.283, 8.699, 23.811], [1.294, 3.922, 16.37], [7.78, 3.45, 23.798], [7.596, 0.658, 18.456], [2.865, 4.28, 17.914], [9.535, 2.157, 23.427], [2.534, 8.659, 21.855], [4.281, 3.453, 23.796], [0.786, 10.071, 22.339], [6.747, 4.233, 12.447], [8.481, 4.884, 17.525], [0.59, 2.718, 18.318], [0.765, 7.01, 17.096], [6.928, 5.555, 15.473], [7.786, 4.823, 22.329], [0.784, 6.257, 23.856], [4.23, 9.79, 20.19], [4.285, 1.014, 23.856], [6.032, 3.413, 21.842], [6.032, 8.66, 21.856], [6.07, 5.096, 18.278], [8.197, 2.523, 18.846], [0.785, 1.013, 23.857], [0.787, 3.452, 23.796], [7.694, 9.978, 20.212], [2.535, 7.404, 23.435], [0.359, 5.192, 17.733], [7.79, 6.257, 23.859], [9.534, 0.68, 22.048], [6.037, 0.686, 22.045], [0.798, 9.853, 20.269], [7.925, 4.684, 20.238], [7.818, 7.571, 19.156], [9.483, 10.312, 18.398], [9.536, 5.935, 22.041], [9.533, 8.657, 21.854], [4.284, 6.258, 23.855], [6.293, 3.666, 19.65], [7.783, 10.071, 22.341], [6.035, 2.161, 23.426], [0.733, 4.604, 20.237], [2.363, 3.567, 19.685], [7.464, 0.006, 16.461], [2.742, 1.674, 19.376], [2.535, 2.162, 23.425], [7.134, 8.116, 15.636], [2.533, 5.937, 22.04], [4.268, 7.239, 19.905], [1.474, 5.754, 15.553], [5.578, 9.31, 16.384], [7.785, 1.012, 23.861], [9.536, 7.403, 23.435], [0.785, 8.698, 23.811], [6.036, 7.406, 23.436], [4.277, 4.43, 20.086], [7.78, 8.697, 23.812], [10.097, 3.361, 15.57], [4.232, 5.682, 16.229], [4.852, 4.187, 15.034], [1.098, 9.52, 13.347], [7.435, 8.747, 10.842], [8.123, 3.777, 15.684], [5.954, 9.85, 18.398], [3.092, 6.887, 14.808], [2.981, 3.203, 15.226], [8.75, 9.277, 15.42], [5.572, 7.565, 17.658], [5.754, 1.835, 18.979], [9.353, 7.662, 16.672], [0.906, 0.688, 18.594], [10.424, 10.267, 15.628], [4.187, 0.592, 18.565], [4.514, 0.44, 16.619], [3.044, 1.734, 13.719], [7.684, 6.691, 12.861], [6.13, 7.032, 14.087], [4.633, 8.361, 14.839], [2.622, 7.171, 17.992], [0.474, 7.641, 19.111]]}, "structure_after_r2SCAN": {"cell_angstrom": [10.5, 10.5, 29.0], "elements": "O Si O O O O Si O O O Si O O O Si O O Si O Si O Si O O O Si O Si Si O Si Si O O O O Si O O O O O Si O O O O O Si Si Si Si O O O O O O O O Si O O Si Si Si O O Si O Si O O Hf O Hf Hf Hf Hf O Hf O Hf Hf O O Hf O Hf O Hf O Hf O O Hf O O O Hf O Hf O O O O O O O O O O Hf O O O O O O O O O O O Hf Hf Hf O Hf O O Hf O O O O Hf O Hf O Hf O O O O Sn O O In O In O Sn O O O In O Sn O Sn O In O O O", "tags": "0101000010011010010001010111010000100011110111101101010110111110100100111122112212211212121122221111122122211221212221111222122111121211122221211111111111111111111111", "positions_angstrom": [[2.121, 7.28, 5.139], [6.241, 9.338, 9.703], [10.264, 1.556, 7.874], [3.683, 0.367, 12.472], [2.691, 8.242, 7.629], [8.355, 8.876, 6.694], [4.831, 10.38, 6.023], [0.05, 10.174, 5.914], [6.149, 1.722, 11.692], [6.27, 8.581, 8.262], [0.687, 0.964, 6.651], [2.144, 9.459, 10.831], [1.248, 2.601, 9.96], [10.127, 7.461, 5.51], [1.026, 8.826, 11.804], [0.096, 8.623, 7.926], [5.405, 4.219, 6.289], [4.852, 5.402, 10.045], [1.073, 3.748, 7.479], [0.381, 2.865, 8.634], [3.674, 9.359, 5.445], [8.861, 3.838, 10.336], [3.021, 3.514, 5.616], [8.274, 9.402, 13.237], [0.8, 4.905, 5.155], [5.535, 3.196, 11.93], [4.479, 3.027, 13.151], [0.982, 9.923, 14.735], [0.868, 6.426, 5.723], [4.867, 3.868, 10.605], [1.425, 3.586, 5.904], [3.498, 0.993, 8.246], [4.831, 1.484, 5.549], [4.603, 10.494, 7.616], [6.619, 0.408, 9.456], [6.742, 6.724, 6.532], [9.913, 8.779, 6.464], [4.023, 2.496, 7.848], [3.458, 0.901, 9.832], [1.377, 4.855, 11.362], [8.537, 0.544, 11.234], [4.173, 5.773, 13.355], [6.857, 8.356, 6.776], [3.432, 6.097, 10.322], [1.702, 7.316, 12.199], [9.72, 3.921, 9.004], [8.334, 5.319, 10.645], [1.055, 6.288, 7.342], [1.955, 6.267, 10.908], [7.198, 5.67, 11.717], [1.317, 7.613, 8.232], [8.566, 9.456, 11.656], [0.813, 2.128, 5.501], [10.007, 8.785, 11.257], [2.126, 0.716, 7.393], [1.862, 0.728, 15.001], [1.371, 8.448, 15.311], [6.137, 9.443, 5.78], [7.696, 2.778, 10.001], [1.198, 7.112, 9.757], [3.564, 10.265, 10.985], [9.788, 3.32, 11.561], [1.544, 2.469, 12.593], [5.452, 5.758, 6.903], [7.286, 1.341, 10.588], [3.242, 7.932, 6.111], [4.287, 6.706, 6.296], [4.812, 9.288, 10.522], [4.372, 2.923, 6.305], [5.309, 5.519, 8.509], [0.912, 3.289, 11.417], [5.908, 6.256, 10.922], [2.076, 9.992, 17.732], [6.973, 6.691, 16.885], [2.087, 3.612, 21.412], [3.837, 5.027, 21.898], [3.728, 6.039, 17.912], [9.148, 4.242, 18.67], [3.837, 10.274, 21.911], [5.591, 6.139, 21.618], [5.484, 8.581, 19.33], [9.086, 3.609, 21.416], [0.337, 5.024, 21.898], [2.03, 8.638, 19.252], [5.928, 3.062, 15.526], [2.087, 0.887, 21.615], [9.004, 8.941, 19.317], [3.836, 8.9, 23.383], [0.918, 4.068, 15.977], [7.333, 3.651, 23.37], [7.122, 0.852, 18.038], [2.412, 4.476, 17.555], [9.088, 2.358, 23.0], [2.086, 8.86, 21.428], [3.834, 3.655, 23.369], [0.338, 10.272, 21.911], [6.712, 4.236, 12.432], [8.062, 5.047, 17.161], [0.134, 2.859, 17.95], [0.372, 7.122, 16.735], [6.428, 5.646, 15.153], [7.339, 5.024, 21.901], [0.337, 6.458, 23.429], [3.777, 10.004, 19.744], [3.838, 1.216, 23.428], [5.584, 3.614, 21.414], [5.585, 8.862, 21.428], [5.635, 5.294, 17.908], [7.725, 2.694, 18.506], [0.338, 1.214, 23.43], [0.34, 3.653, 23.368], [7.228, 10.173, 19.782], [2.087, 7.605, 23.007], [-0.056, 5.311, 17.326], [7.343, 6.458, 23.431], [9.087, 0.881, 21.62], [5.589, 0.887, 21.617], [0.358, 10.072, 19.825], [7.483, 4.878, 19.822], [7.361, 7.76, 18.762], [9.006, 10.481, 17.979], [9.088, 6.137, 21.613], [9.085, 8.858, 21.426], [3.837, 6.46, 23.427], [5.867, 3.826, 19.238], [7.336, 10.272, 21.913], [5.588, 2.362, 22.998], [0.305, 4.778, 19.819], [1.923, 3.698, 19.286], [7.065, 0.131, 16.054], [2.308, 1.829, 18.863], [2.088, 2.363, 22.997], [6.755, 8.217, 15.287], [2.086, 6.139, 21.613], [3.835, 7.441, 19.552], [1.077, 5.874, 15.151], [5.185, 9.426, 15.943], [7.338, 1.213, 23.433], [9.089, 7.605, 23.007], [0.337, 8.9, 23.383], [5.589, 7.608, 23.009], [3.831, 4.6, 19.683], [7.332, 8.899, 23.384], [9.713, 3.503, 15.188], [3.794, 5.899, 15.907], [4.587, 4.378, 14.861], [0.928, 9.696, 13.138], [7.396, 8.774, 10.727], [7.757, 3.915, 15.337], [5.485, 10.051, 17.951], [2.704, 6.986, 14.365], [2.75, 3.335, 15.063], [8.404, 9.372, 15.201], [5.123, 7.756, 17.284], [5.286, 2.012, 18.535], [8.949, 7.77, 16.38], [0.457, 0.814, 18.048], [10.084, 10.341, 15.45], [3.746, 0.771, 18.041], [4.177, 0.624, 16.081], [2.962, 1.76, 13.734], [7.587, 6.725, 12.826], [5.779, 7.13, 13.692], [4.268, 8.465, 14.393], [2.174, 7.32, 17.677], [0.032, 7.826, 18.727]]}, "run_times": ["melt and quench of 2 cells with the learned potential PET-MAD, 64 runs (166 atoms): 2,500 to 6,075 s each on 4 vCPUs (AMD EPYC, Intel Xeon).", "r²SCAN relaxation, 127 runs (166 atoms): 131 to 1,155 s each on 16 vCPUs (AMD EPYC, Intel Xeon).", "HSE06 single point, 4 runs (166 atoms): 437 to 1,219 s each on 16 vCPUs (AMD EPYC, Intel Xeon)."]}